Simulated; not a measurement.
{"formula": "C8H9NO6", "space_group": "Pc", "property": "Bader charges", "method": {"name": "r²SCAN+rVV10, with Bader's analysis of the density", "program": "our DFT code", "known_error": "In our tests on over 100 crystals, our DFT code's and VASP's mean charges of an element differed by 0.01 e in the median, and by about 0.3 e at most, in perchlorates, where our DFT code's match a calculation with all the electrons."}, "notes": ["Sites are numbered by element in the order of the structure's list, and are given only where an element's atoms differ by 0.05 e or more.", "A Bader charge is not an oxidation state: in a salt it's usually smaller, and in an alloy it also counts how the atoms share the space.", "Our own script averages the atoms' charges, and gives any maximum of the density on a bond between two like atoms of a non-metal or metalloid to those atoms.", "The remaining notes are on the crystal's structure and ground state.", "In a crystal of molecules, the gap in r²SCAN+rVV10 was typically 35 to 45% narrower than by G₀W₀ in our tests."], "structure": {"cell": {"a": 5.689, "b": 5.157, "c": 15.403, "beta": 95.73}, "sites": [["C", "2a", 0, 0.0064, 0], ["C", "2a", 0.0631, 0.2896, 0.3847], ["C", "2a", 0.1311, 0.065, 0.4319], ["C", "2a", 0.2485, 0.373, 0.6751], ["C", "2a", 0.4978, 0.3075, 0.7149], ["C", "2a", 0.5329, 0.012, 0.7162], ["C", "2a", 0.7439, 0.3515, 0.473], ["C", "2a", 0.8704, 0.4315, 0.4059], ["H", "2a", 0.0435, 0.1743, 0.0409], ["H", "2a", 0.1629, 0.3518, 0.3323], ["H", "2a", 0.3794, 0.0142, 0.8609], ["H", "2a", 0.5101, 0.3777, 0.7823], ["H", "2a", 0.592, 0.4513, 0.494], ["H", "2a", 0.6394, 0.3852, 0.1613], ["H", "2a", 0.7225, 0.077, 0.5691], ["H", "2a", 0.8204, 0.3926, 0.8705], ["H", "2a", 0.9235, 0.3451, 0.6979], ["O", "2a", 0.087, 0.2889, 0.7241], ["O", "2a", 0.2098, 0.4908, 0.607], ["O", "2a", 0.3144, 0.0809, 0.9156], ["O", "2a", 0.4716, 0.1142, 0.2793], ["O", "2a", 0.621, 0.0851, 0.1516], ["O", "2a", 0.6665, 0.4211, 0.6668], ["N", "2a", 0.8138, 0.1365, 0.5169]], "relaxed_in": "r²SCAN+rVV10", "starting_structure": "a measured one from the Crystallography Open Database"}, "values": {"mean_charges_e": {"C": 0.71, "H": 0.35, "O": -1.24, "N": -1.37}, "charges_of_unlike_sites_e": {"C1": 0.5, "C2": 0.0, "C3": 0.67, "C4": 1.71, "C5": 0.53, "C6": 1.76, "C7": 0.5, "C8": 0.03, "H1": 0.18, "H2": 0.12, "H3": 0.65, "H4": 0.07, "H5": 0.14, "H6": 0.66, "H7": 0.56, "H8": 0.08, "H9": 0.66, "O1": -1.24, "O2": -1.24, "O3": -1.23, "O4": -1.27, "O5": -1.26, "O6": -1.22}, "mean_basin_volumes_Å3": {"C": 8.5, "H": 4.0, "O": 17.1, "N": 13.2}}, "ground_state": {"method": "r²SCAN+rVV10", "program": "our DFT code", "energy_above_hull_meV_per_atom": 186, "magnetic_order": "none"}, "notes_on_the_results": {"notes": ["The remaining notes are on the crystal's structure and ground state.", "Its volume ends 8% smaller than in the measured structure from which it began. The calculation leaves out thermal and zero-point expansion."]}, "run_times": {"this_property": ["Our DFT code, r²SCAN+rVV10 single point with Bader charges (48 atoms, 105 k-points): 63 s on 16 vCPUs (Intel Xeon)."]}}